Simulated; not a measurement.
{"subject": "Diffusion of Ni along the Σ13 (431)[-111] symmetric tilt boundary of Mo (bcc)", "series": ["Solutes and the host's own atoms diffusing along the Σ13 (431)[-111] symmetric tilt boundary of Mo (bcc), in which the moving element changes", "Diffusion of Ni along grain boundaries of Mo (bcc), in which the boundary changes", "Diffusion of Ni along the Σ13 (431)[-111] symmetric tilt boundary of metals, in which the host changes"], "method": "Plane-wave PAW r²SCAN, at a cutoff of 480 eV, with no spin–orbit coupling, zero-point energy, tunnelling or entropy. The periodic cell has 160 sites and one defect, 10.3 Å from its images. Its size is fixed, as are the atoms at its second boundary, 12.6 Å away. The perfect crystal's cell has 128 sites, and meshes that are about as dense. A learned potential proposed the defect's forms and the hops between them, some of several atoms at once, within about 4.5 Å of the boundary. An optimiser of ours then relaxed on r²SCAN's forces the forms that might be lowest, and the forms and saddles of the lowest routes, aiming at 0.03 eV/Å, on 4 k-points and with a Gaussian smearing of 0.25 eV. It passed by those of the host's hops that the potential, corrected by the case's DFT results, put about 0.3 eV or more under their route's top. For some lesser hop it found only a path that stays under the route's top, and no saddle. Hops in which atoms pass from site to site in a ring round the cell were left out. Each relaxed hop was traced from end to end, in steps that move no atom by more than about 1 Å, so a short one may have no points but its ends and its top. No frequencies were calculated. Each energy is a single point on 24 k-points, with a search for lower electronic states, extrapolated from a smearing of 0.15 eV. There the program solves a few k-points and interpolates to the rest, and the search's trials take a coarser mesh. The other methods are such single points on r²SCAN's deciding structures, on 24 k-points, scaled to their own volume of Mo: PBEsol (360 eV, lengths × 0.9932) and RPBE (360 eV, lengths × 1.008). Lengths, charges and moments are r²SCAN's. A route is a chain of hops that carries Ni on without end, at least partly along the named direction, and its migration barrier is its highest point over that defect's lowest form. A guest and its vacancy or extra atom travel together, within about half the cell's width, so routes on which they part are left out. Each activation energy counts from the lowest state in its own cell, so where the boundary binds the mover it can have a higher one than the crystal and still carry more. An activation energy adds the cost of forming that defect from the lowest state of Ni in the same cell, with the host's atoms taken from or given to the perfect crystal.", "known_errors": "In random cases without a gap, a second search, twice as hard and on another potential, changed the easiest direction's value by 0.03 eV on average (2% of the mean value), and by over 0.1 eV in 4 of 32, and the other direction's by 0.02 eV on average (1% of the mean value), and by over 0.1 eV in 3 of 32. In tests, mostly of metals' grain boundaries, a new search in a cell of about twice the area changed the easiest direction's value by 0.15 eV on average (8% of the mean value), and by over 0.1 eV in 7 of 12, and the other direction's by 0.13 eV on average (6% of the mean value), and by over 0.1 eV in 3 of 11. One ordered boundary or interface at 0 K isn't a real one, which is more disordered and has many routes.", "lab_check": "This sort missed its lab check, of activation energies in metals. Differences between guests in one metal were off by 0.41 eV, or 148% of their measured size. Differences between metals' self-diffusion were off by 0.50 eV, or 54% of their measured size. Most guests' measurements are of the triple product, which includes segregation, and were compared with the route's top over the guest in the perfect crystal. The median of three of our higher-energy boundaries stood for a polycrystal. Each was taken in its easiest direction, though a real polycrystal needs the harder ones too.", "clean_boundary": {"method": "r²SCAN", "crystal": "bcc", "sigma": 13, "disorientation_deg": 27.8, "energy_J_m2": 1.931, "excess_volume_A": 0.25, "work_of_separation_J_m2": 4.53, "roomiest_hole_radius_A": 2.06, "roomiest_hole_radius_in_the_bulk_A": 1.76, "repeat_in_coincidence_cells": 1, "found_by": "A search of 2,399 trials on interatomic potentials, ranked by the learned PET-MAD, varied the grains' slide, the boundary's number of atoms and its repeat, at the crystal's composition. r²SCAN relaxed the lowest candidates, and this is the lowest of those that ended soundly, or the simplest that ties with it."}, "in_the_perfect_crystal": [{"defect": "Ni on a site", "searched": {"PET-MAD": {"starts": 5, "forms": 1}, "r²SCAN": {"forms": 1}}, "forms": [{"form": "A", "Ni": {"neighbours_A": {"Mo": [2.73, 2.73, 2.73, 2.74, 2.74, 2.74, 2.74, 2.74, 3.09, 3.09, 3.1, 3.1, 3.1, 3.1]}, "next_atom_beyond_those_A": 4.44, "Voronoi_volume_A3": 15.5, "from_the_nearest_Mo_site_A": 0.01, "Bader_charge_e": -0.45, "moment_muB": -0.0}, "over_the_lowest_form_eV": {"r²SCAN": 0.0}}], "lowest_form_over_the_lowest_state_of_Ni_here_eV": {"r²SCAN": 0.0, "PBEsol": 0.0, "RPBE": 0.0}}, {"defect": "Ni in place of Mo, with one Mo vacancy", "searched": {"PET-MAD": {"starts": 25, "forms": 6, "paths": 13}, "r²SCAN": {"forms": 5, "paths": 2}}, "forms": [{"form": "A", "Ni": {"neighbours_A": {"Mo": [2.71, 2.71, 2.72, 2.72, 2.73, 2.73, 2.73, 3.08, 3.08, 3.08, 3.1, 3.1, 3.1]}, "next_atom_beyond_those_A": 4.43, "Voronoi_volume_A3": 16.8, "from_the_nearest_Mo_site_A": 0.01, "Bader_charge_e": -0.47, "moment_muB": -0.0}, "emptiest_Mo_site_before_it_was_emptied": {"neighbours_A": {"Mo": [2.73, 2.73, 2.73, 2.73, 2.73, 2.73, 2.73, 2.73, 3.15, 3.15, 3.15, 3.15, 3.15, 3.15]}, "next_atom_beyond_those_A": 4.46, "Voronoi_volume_A3": 15.6}, "nearest_atom_to_that_site_now_A": 2.66, "Ni_to_that_A": 2.73, "over_the_lowest_form_eV": {"r²SCAN": 0.0}}, {"form": "B", "Ni": {"neighbours_A": {"Mo": [2.7, 2.71, 2.71, 2.71, 2.74, 2.74, 2.74, 2.74, 3.08, 3.09, 3.09, 3.09, 3.12]}, "next_atom_beyond_those_A": 4.41, "Voronoi_volume_A3": 15.7, "from_the_nearest_Mo_site_A": 0.01, "Bader_charge_e": -0.54, "moment_muB": -0.0}, "emptiest_Mo_site_before_it_was_emptied": {"neighbours_A": {"Mo": [2.73, 2.73, 2.73, 2.73, 2.73, 2.73, 2.73, 2.73, 3.15, 3.15, 3.15, 3.15, 3.15, 3.15]}, "next_atom_beyond_those_A": 4.46, "Voronoi_volume_A3": 15.6}, "nearest_atom_to_that_site_now_A": 2.7, "Ni_to_that_A": 3.14, "over_the_lowest_form_eV": {"r²SCAN": 0.31}}], "lowest_form_over_the_lowest_state_of_Ni_here_eV": {"r²SCAN": 2.83, "PBEsol": 2.77, "RPBE": 2.55}, "main_hops": [{"hop": 1, "between_forms": ["A", "A"], "atoms_that_move_A": [["Ni", 2.74]], "Ni_at_the_top": {"neighbours_A": {"Mo": [2.62, 2.62, 2.62, 2.62, 2.62, 2.62]}, "next_atom_beyond_those_A": 3.37, "Voronoi_volume_A3": 18.7, "Bader_charge_e": -0.35, "moment_muB": 0.17}, "top_over_its_two_ends_eV": {"r²SCAN": [0.74, 0.74]}, "top_over_the_lowest_form_eV": {"r²SCAN": 0.74}}, {"hop": 2, "between_forms": ["A", "B"], "atoms_that_move_A": [["Mo", 2.63]], "Mo_at_the_top": {"neighbours_A": {"Mo": [2.58, 2.59, 2.73, 2.73, 2.75], "Ni": [2.61]}, "next_atom_beyond_those_A": 3.11, "Voronoi_volume_A3": 19.0, "Bader_charge_e": 0.18, "moment_muB": 0.0}, "top_over_its_two_ends_eV": {"r²SCAN": [1.22, 0.91]}, "top_over_the_lowest_form_eV": {"r²SCAN": 1.22}}], "lowest_route_in_any_direction": {"hops_in_a_repeat": 5, "repeat_A": 2.74, "highest_hop": 2, "migration_barrier_eV": {"r²SCAN": 1.22, "PBEsol": 1.09, "RPBE": 1.08}}}, {"defect": "Ni as an interstitial, or on a site beside an interstitial Mo atom", "searched": {"PET-MAD": {"starts": 62, "forms": 6, "paths": 277}, "r²SCAN": {"forms": 1, "paths": 1, "further_tops_looked_at": 6}}, "forms": [{"form": "A", "Ni": {"neighbours_A": {"Mo": [2.18, 2.18, 2.18, 2.18]}, "next_atom_beyond_those_A": 2.81, "Voronoi_volume_A3": 12.2, "from_the_nearest_Mo_site_A": 1.75, "Bader_charge_e": -0.78, "moment_muB": 0.0}, "over_the_lowest_form_eV": {"r²SCAN": 0.0}}], "lowest_form_over_the_lowest_state_of_Ni_here_eV": {"r²SCAN": 4.49, "PBEsol": 4.59, "RPBE": 4.41}, "main_hops": [{"hop": 1, "between_forms": ["A", "A"], "atoms_that_move_A": [["Ni", 2.21]], "Ni_at_the_top": {"neighbours_A": {"Mo": [2.11, 2.17, 2.19, 2.45, 2.48]}, "next_atom_beyond_those_A": 3.02, "Voronoi_volume_A3": 12.6, "Bader_charge_e": -0.74, "moment_muB": 0.0}, "top_over_its_two_ends_eV": {"r²SCAN": [0.07, 0.07]}, "top_over_the_lowest_form_eV": {"r²SCAN": 0.07}}], "lowest_route_in_any_direction": {"hops_in_a_repeat": 2, "repeat_A": 3.15, "highest_hop": 1, "migration_barrier_eV": {"r²SCAN": 0.07, "PBEsol": 0.06, "RPBE": 0.05}}}], "at_the_boundary": [{"defect": "Ni on a site", "searched": {"PET-MAD": {"starts": 23, "forms": 7}, "r²SCAN": {"forms": 1}}, "forms": [{"form": "A", "Ni": {"height_A": 0.68, "neighbours_A": {"Mo": [2.43, 2.49, 2.58, 2.63, 2.72, 2.74, 2.86, 2.9, 2.92, 3.03]}, "next_atom_beyond_those_A": 3.11, "Voronoi_volume_A3": 14.8, "from_the_nearest_Mo_site_A": 0.11, "Bader_charge_e": -0.69, "moment_muB": 0.0}, "over_the_lowest_form_eV": {"r²SCAN": 0.0}}], "lowest_form_over_the_lowest_state_of_Ni_here_eV": {"r²SCAN": 0.0, "PBEsol": 0.0, "RPBE": 0.0}}, {"defect": "Ni in place of Mo, with one Mo vacancy", "searched": {"PET-MAD": {"starts": 281, "forms": 257, "paths": 294}, "r²SCAN": {"forms": 21, "paths": 19, "further_tops_looked_at": 13}}, "forms": [{"form": "A", "Ni": {"height_A": 0.69, "neighbours_A": {"Mo": [2.39, 2.42, 2.56, 2.62, 2.7, 2.81, 2.88, 2.9, 2.99]}, "next_atom_beyond_those_A": 3.02, "Voronoi_volume_A3": 15.0, "from_the_nearest_Mo_site_A": 0.12, "Bader_charge_e": -0.73, "moment_muB": 0.0}, "emptiest_Mo_site_before_it_was_emptied": {"height_A": 0.62, "neighbours_A": {"Mo": [2.49, 2.53, 2.67, 2.68, 2.73, 2.73, 2.86, 2.99, 3.01, 3.09, 3.14, 3.23]}, "next_atom_beyond_those_A": 4.17, "Voronoi_volume_A3": 15.5}, "nearest_atom_to_that_site_now_A": 2.04, "Ni_to_that_A": 2.81, "over_the_lowest_form_eV": {"r²SCAN": 0.0}}, {"form": "B", "Ni": {"height_A": 0.66, "neighbours_A": {"Mo": [2.35, 2.45, 2.55, 2.6, 2.74, 2.87, 2.88, 2.91, 2.93]}, "next_atom_beyond_those_A": 3.01, "Voronoi_volume_A3": 15.2, "from_the_nearest_Mo_site_A": 0.11, "Bader_charge_e": -0.72, "moment_muB": 0.0}, "emptiest_Mo_site_before_it_was_emptied": {"height_A": 0.62, "neighbours_A": {"Mo": [2.49, 2.53, 2.67, 2.68, 2.73, 2.73, 2.86, 2.99, 3.01, 3.09, 3.14, 3.23]}, "next_atom_beyond_those_A": 4.17, "Voronoi_volume_A3": 15.5}, "nearest_atom_to_that_site_now_A": 2.18, "Ni_to_that_A": 2.66, "over_the_lowest_form_eV": {"r²SCAN": 0.13}}, {"form": "C", "Ni": {"height_A": 0.62, "neighbours_A": {"Mo": [2.45, 2.55, 2.56, 2.62, 2.71, 2.73, 2.75, 2.87, 2.94, 2.94, 3.04, 3.07]}, "next_atom_beyond_those_A": 4.14, "Voronoi_volume_A3": 14.4, "from_the_nearest_Mo_site_A": 0.05, "Bader_charge_e": -0.67, "moment_muB": 0.0}, "emptiest_Mo_site_before_it_was_emptied": {"height_A": 1.72, "neighbours_A": {"Mo": [2.49, 2.66, 2.69, 2.73, 2.73, 2.73, 2.87, 3.01, 3.09, 3.14, 3.17]}, "next_atom_beyond_those_A": 3.35, "Voronoi_volume_A3": 16.4}, "nearest_atom_to_that_site_now_A": 1.92, "Ni_to_that_A": 4.28, "over_the_lowest_form_eV": {"r²SCAN": 0.67}}, {"form": "D", "Ni": {"height_A": 0.61, "neighbours_A": {"Mo": [2.44, 2.54, 2.59, 2.6, 2.69, 2.75, 2.8, 2.87, 2.94, 3.0, 3.04, 3.14]}, "next_atom_beyond_those_A": 4.1, "Voronoi_volume_A3": 14.6, "from_the_nearest_Mo_site_A": 0.08, "Bader_charge_e": -0.68, "moment_muB": 0.0}, "emptiest_Mo_site_before_it_was_emptied": {"height_A": 1.72, "neighbours_A": {"Mo": [2.49, 2.66, 2.69, 2.73, 2.73, 2.73, 2.87, 3.01, 3.09, 3.14, 3.17]}, "next_atom_beyond_those_A": 3.35, "Voronoi_volume_A3": 16.4}, "nearest_atom_to_that_site_now_A": 2.06, "Ni_to_that_A": 5.26, "over_the_lowest_form_eV": {"r²SCAN": 0.73}}, {"form": "E", "Ni": {"height_A": 2.41, "neighbours_A": {"Mo": [2.56, 2.63, 2.65, 2.67, 2.72, 2.76, 2.82, 2.97, 3.0, 3.06, 3.15, 3.33]}, "next_atom_beyond_those_A": 3.95, "Voronoi_volume_A3": 16.9, "from_the_nearest_Mo_site_A": 0.15, "Bader_charge_e": -0.51, "moment_muB": 0.0}, "emptiest_Mo_site_before_it_was_emptied": {"height_A": 1.72, "neighbours_A": {"Mo": [2.49, 2.66, 2.69, 2.73, 2.73, 2.73, 2.87, 3.01, 3.09, 3.14, 3.17]}, "next_atom_beyond_those_A": 3.35, "Voronoi_volume_A3": 16.4}, "nearest_atom_to_that_site_now_A": 2.13, "Ni_to_that_A": 2.76, "over_the_lowest_form_eV": {"r²SCAN": 1.17}}, {"form": "F", "Ni": {"height_A": 1.86, "neighbours_A": {"Mo": [2.45, 2.55, 2.55, 2.66, 2.75, 2.79, 2.87, 2.88, 3.13, 3.16]}, "next_atom_beyond_those_A": 3.75, "Voronoi_volume_A3": 17.0, "from_the_nearest_Mo_site_A": 0.24, "Bader_charge_e": -0.59, "moment_muB": 0.0}, "emptiest_Mo_site_before_it_was_emptied": {"height_A": 2.33, "neighbours_A": {"Mo": [2.53, 2.69, 2.69, 2.72, 2.73, 2.73, 2.78, 3.01, 3.09, 3.13, 3.14, 3.19, 3.28]}, "next_atom_beyond_those_A": 3.98, "Voronoi_volume_A3": 16.2}, "nearest_atom_to_that_site_now_A": 2.21, "Ni_to_that_A": 2.84, "over_the_lowest_form_eV": {"r²SCAN": 1.47}}], "lowest_form_over_the_lowest_state_of_Ni_here_eV": {"r²SCAN": 1.33, "PBEsol": 1.3, "RPBE": 1.23}, "main_hops": [{"hop": 1, "between_forms": ["A", "B"], "atoms_that_move_A": [["Ni", 2.74]], "Ni_at_the_top": {"height_A": 0.6, "neighbours_A": {"Mo": [2.36, 2.46, 2.47, 2.55, 2.66, 2.73, 2.96, 3.05]}, "next_atom_beyond_those_A": 3.45, "Voronoi_volume_A3": 16.2, "Bader_charge_e": -0.65, "moment_muB": 0.0}, "top_over_its_two_ends_eV": {"r²SCAN": [0.74, 0.61]}, "top_over_the_lowest_form_eV": {"r²SCAN": 0.74}}, {"hop": 2, "between_forms": ["one that isn't listed", "C"], "atoms_that_move_A": [["Mo", 2.62]], "Mo_at_the_top": {"height_A": 1.74, "neighbours_A": {"Mo": [2.5, 2.57, 2.59, 2.62, 2.66]}, "next_atom_beyond_those_A": 2.99, "Voronoi_volume_A3": 18.3, "Bader_charge_e": -0.01, "moment_muB": -0.0}, "top_over_the_lowest_form_eV": {"r²SCAN": 1.37}}, {"hop": 3, "between_forms": ["C", "D"], "atoms_that_move_A": [["Mo", 2.65]], "Mo_at_the_top": {"height_A": 1.71, "neighbours_A": {"Mo": [2.5, 2.6, 2.61, 2.62, 2.63, 2.9]}, "next_atom_beyond_those_A": 3.22, "Voronoi_volume_A3": 18.2, "Bader_charge_e": -0.01, "moment_muB": 0.0}, "top_over_its_two_ends_eV": {"r²SCAN": [0.74, 0.68]}, "top_over_the_lowest_form_eV": {"r²SCAN": 1.41}}, {"hop": 4, "between_forms": ["one that isn't listed", "one that isn't listed"], "atoms_that_move_A": [["Ni", 2.28]], "Ni_at_the_top": {"height_A": 0.46, "neighbours_A": {"Mo": [2.58, 2.66, 2.73, 2.92, 2.94, 2.99, 3.07, 3.12]}, "next_atom_beyond_those_A": 3.28, "Voronoi_volume_A3": 19.6, "Bader_charge_e": -0.34, "moment_muB": -0.0}, "top_over_the_lowest_form_eV": {"r²SCAN": 1.56}}, {"hop": 5, "between_forms": ["one that isn't listed", "one that isn't listed"], "atoms_that_move_A": [["Mo", 2.32]], "Mo_at_the_top": {"height_A": 0.73, "neighbours_A": {"Mo": [2.48, 2.52, 2.57, 2.72, 2.86, 3.05], "Ni": [2.56]}, "next_atom_beyond_those_A": 3.21, "Voronoi_volume_A3": 17.5, "Bader_charge_e": -0.05, "moment_muB": -0.0}, "top_over_the_lowest_form_eV": {"r²SCAN": 1.57}}, {"hop": 6, "between_forms": ["one that isn't listed", "F"], "atoms_that_move_A": [["Mo", 2.5]], "Mo_at_the_top": {"height_A": 1.55, "neighbours_A": {"Mo": [2.46, 2.53, 2.61, 2.89, 2.96, 3.03], "Ni": [2.76]}, "next_atom_beyond_those_A": 3.21, "Voronoi_volume_A3": 18.5, "Bader_charge_e": 0.08, "moment_muB": 0.0}, "top_over_the_lowest_form_eV": {"r²SCAN": 1.62}}, {"hop": 7, "between_forms": ["E", "F"], "atoms_that_move_A": [["Ni", 2.91]], "Ni_at_the_top": {"height_A": 1.8, "neighbours_A": {"Mo": [2.44, 2.56, 2.57, 2.61, 2.88, 2.89, 2.91]}, "next_atom_beyond_those_A": 3.34, "Voronoi_volume_A3": 18.0, "Bader_charge_e": -0.48, "moment_muB": -0.0}, "top_over_its_two_ends_eV": {"r²SCAN": [0.46, 0.16]}, "top_over_the_lowest_form_eV": {"r²SCAN": 1.63}}], "lowest_route_along_[-111]": {"hops_in_a_repeat": 7, "repeat_A": {"[-111]": 2.73, "[2-57]": 0.0}, "highest_hop": 3, "migration_barrier_eV": {"r²SCAN": 1.41, "PBEsol": 1.33, "RPBE": 1.26}}, "lowest_route_along_[2-57]": {"hops_in_a_repeat": 36, "repeat_A": {"[-111]": 6.37, "[2-57]": 9.28}, "highest_hop": 7, "migration_barrier_eV": {"r²SCAN": 1.63, "PBEsol": 1.6, "RPBE": 1.4}}}, {"defect": "Ni as an interstitial, or on a site beside an interstitial Mo atom", "searched": {"PET-MAD": {"starts": 192, "forms": 55, "paths": 814}, "r²SCAN": {"forms": 5, "paths": 7, "further_tops_looked_at": 11}}, "forms": [{"form": "A", "Ni": {"height_A": 0.59, "neighbours_A": {"Mo": [2.24, 2.32, 2.37, 2.61, 2.63, 2.66, 2.68, 2.72]}, "next_atom_beyond_those_A": 2.89, "Voronoi_volume_A3": 13.3, "from_the_nearest_Mo_site_A": 1.69, "Bader_charge_e": -0.76, "moment_muB": 0.0}, "over_the_lowest_form_eV": {"r²SCAN": 0.0}}, {"form": "B", "Ni": {"height_A": 0.59, "neighbours_A": {"Mo": [2.48, 2.53, 2.63, 2.67, 2.69, 2.69, 2.83, 2.84, 2.91, 3.0, 3.05]}, "next_atom_beyond_those_A": 3.36, "Voronoi_volume_A3": 14.8, "from_the_nearest_Mo_site_A": 0.21, "Bader_charge_e": -0.64, "moment_muB": 0.0}, "Mo_atom_farthest_off_a_site": {"height_A": 0.57, "neighbours_A": {"Mo": [2.3, 2.45, 2.47, 2.56, 2.66, 2.81, 2.85, 2.93, 3.08], "Ni": [2.69]}, "next_atom_beyond_those_A": 3.78, "Voronoi_volume_A3": 14.3, "from_the_nearest_Mo_site_A": 1.65}, "Ni_to_that_A": 2.69, "host_atoms_well_off_their_sites": 1, "over_the_lowest_form_eV": {"r²SCAN": 1.88}}], "lowest_form_over_the_lowest_state_of_Ni_here_eV": {"r²SCAN": 0.52, "PBEsol": 0.57, "RPBE": 0.57}, "main_hops": [{"hop": 1, "between_forms": ["A", "A"], "atoms_that_move_A": [["Ni", 2.73]], "Ni_at_the_top": {"height_A": 0.6, "neighbours_A": {"Mo": [2.21, 2.24, 2.4, 2.5, 2.57, 2.7, 2.73]}, "next_atom_beyond_those_A": 3.11, "Voronoi_volume_A3": 13.7, "Bader_charge_e": -0.69, "moment_muB": 0.0}, "top_over_its_two_ends_eV": {"r²SCAN": [1.12, 1.12]}, "top_over_the_lowest_form_eV": {"r²SCAN": 1.12}}, {"hop": 2, "between_forms": ["A", "B"], "atoms_that_move_A": [["Ni", 2.68], ["Mo", 2.57]], "Ni_at_the_top": {"height_A": 0.3, "neighbours_A": {"Mo": [2.24, 2.34, 2.37]}, "next_atom_beyond_those_A": 2.63, "Voronoi_volume_A3": 14.7, "Bader_charge_e": -0.68, "moment_muB": -0.0}, "top_over_its_two_ends_eV": {"r²SCAN": [2.56, 0.68]}, "top_over_the_lowest_form_eV": {"r²SCAN": 2.56}}], "lowest_route_along_[-111]": {"hops_in_a_repeat": 1, "repeat_A": {"[-111]": 2.73, "[2-57]": 0.0}, "highest_hop": 1, "migration_barrier_eV": {"r²SCAN": 1.12, "PBEsol": 1.09, "RPBE": 1.01}}, "lowest_route_along_[2-57]": {"hops_in_a_repeat": 10, "repeat_A": {"[-111]": 0.91, "[2-57]": 9.28}, "highest_hop": 2, "migration_barrier_eV": {"r²SCAN": 2.56, "PBEsol": 2.5, "RPBE": 2.32}}}], "result": {"in the perfect crystal": {"carried_in_r²SCAN_by": "Ni in place of Mo, with one Mo vacancy", "activation_energy_eV": {"r²SCAN": 4.04, "PBEsol": 3.86, "RPBE": 3.63}}, "along [-111]": {"carried_in_r²SCAN_by": "Ni as an interstitial, or on a site beside an interstitial Mo atom", "activation_energy_eV": {"r²SCAN": 1.64, "PBEsol": 1.66, "RPBE": 1.58}}, "along [2-57]": {"carried_in_r²SCAN_by": "Ni in place of Mo, with one Mo vacancy", "activation_energy_eV": {"r²SCAN": 2.96, "PBEsol": 2.9, "RPBE": 2.64}}, "segregation_energy_eV_negative_if_bound": {"r²SCAN": -1.05, "PBEsol": -1.0, "RPBE": -0.9}, "easiest_top_over_the_lowest_state_in_the_perfect_crystal_eV": {"r²SCAN": 0.59, "PBEsol": 0.66, "RPBE": 0.68}, "easiest_direction_less_the_perfect_crystal_eV": {"r²SCAN": -2.4, "PBEsol": -2.2, "RPBE": -2.04}, "agreement": "The methods agree on the sign. In r²SCAN, PBEsol and RPBE the activation energy is lower along the boundary. They span 0.36 eV, or 15% of the largest.", "with_the_segregation_energy_counted": {"about": "That difference plus the segregation energy is the change in the activation energy of the flux of Ni, while it's dilute and in equilibrium with the perfect crystal. A strongly bound one soon fills its sites, and then gains less.", "easiest_direction_less_the_perfect_crystal_eV": {"r²SCAN": -3.46, "PBEsol": -3.21, "RPBE": -2.94}, "agreement": "The methods agree on the sign. In r²SCAN, PBEsol and RPBE that flux has a lower activation energy along the boundary. They span 0.52 eV, or 15% of the largest."}, "log10_rates": {"about": "The common logarithm of (kT/h) exp(−E/kT), per second, with that activation energy as E. The prefactor is assumed, and entropies and correlation are left out, so it may be off by a few powers of ten.", "at_100_C": {"easiest direction": {"r²SCAN": -9.3, "PBEsol": -9.5, "RPBE": -8.4, "spread": 1.1}, "perfect crystal": {"r²SCAN": -41.7, "PBEsol": -39.2, "RPBE": -36.1, "spread": 5.6}}, "at_400_C": {"easiest direction": {"r²SCAN": 0.9, "PBEsol": 0.7, "RPBE": 1.3, "spread": 0.6}, "perfect crystal": {"r²SCAN": -17.1, "PBEsol": -15.8, "RPBE": -14.0, "spread": 3.1}}}}, "structures": {"of": "Ni as an interstitial, or on a site beside an interstitial Mo atom, at the boundary, relaxed in r²SCAN", "cell_A": [[10.9146, 0.0, 0.0], [-4.5478, 9.2756, 0.0], [0.0, 0.0, 25.2111]], "boundary_at_z_A": 12.61, "symbols": "Mo Mo Mo Mo Mo Mo Mo Mo Mo Mo Mo Mo Mo Mo Mo Mo Mo Mo Mo Mo Mo Mo Mo Mo Mo Mo Mo Mo Mo Mo Mo Mo Mo Mo Mo Mo Mo Mo Mo Mo Mo Mo Mo Mo Mo Mo Mo Mo Mo Mo Mo Mo Mo Mo Mo Mo Mo Mo Mo Mo Mo Mo Mo Mo Mo Mo Mo Mo Mo Mo Mo Mo Mo Mo Mo Mo Mo Mo Mo Mo Mo Mo Mo Mo Mo Mo Mo Mo Mo Mo Mo Mo Mo Mo Mo Mo Mo Mo Mo Mo Mo Mo Mo Mo Mo Mo Mo Mo Mo Mo Mo Mo Mo Mo Mo Mo Mo Mo Mo Mo Mo Mo Mo Mo Mo Mo Mo Mo Mo Mo Mo Mo Mo Mo Mo Mo Mo Mo Mo Mo Mo Mo Mo Mo Mo Mo Mo Mo Mo Mo Mo Mo Mo Mo Mo Mo Mo Mo Mo Mo Ni", "lowest_form_A": [[1.45, 1.66, 0.62], [0.68, 4.21, 0.9], [2.59, 6.84, 1.72], [2.14, 2.2, 23.5], [1.14, 8.85, 24.31], [1.9, 6.3, 24.59], [4.18, 1.66, 0.62], [3.41, 4.21, 0.9], [5.32, 6.84, 1.72], [4.87, 2.2, 23.5], [3.86, 8.85, 24.31], [4.63, 6.3, 24.59], [6.9, 1.66, 0.62], [6.14, 4.21, 0.9], [8.05, 6.84, 1.72], [7.6, 2.2, 23.5], [6.59, 8.85, 24.31], [7.36, 6.3, 24.59], [9.63, 1.66, 0.62], [8.87, 4.21, 0.9], [10.78, 6.84, 1.72], [10.32, 2.2, 23.5], [9.32, 8.85, 24.31], [10.09, 6.3, 24.59], [1.56, 9.23, 2.32], [2.45, 2.5, 2.93], [1.59, 4.96, 3.44], [3.39, 7.45, 4.15], [1.56, 0.68, 4.75], [0.63, 3.18, 5.36], [2.48, 5.66, 5.95], [1.55, 8.16, 6.6], [2.48, 1.38, 7.18], [1.55, 3.88, 7.82], [0.65, 6.36, 8.43], [2.45, 8.87, 9.11], [0.64, 2.08, 9.6], [2.47, 4.59, 10.31], [1.47, 7.01, 10.88], [2.31, 0.18, 11.25], [1.71, 2.84, 11.98], [2.19, 7.65, 13.22], [2.99, 5.12, 13.46], [1.07, 2.5, 14.38], [2.05, 0.05, 15.12], [1.18, 6.8, 15.54], [2.02, 4.37, 16.1], [0.24, 1.85, 16.81], [2.08, 8.6, 17.4], [2.98, 6.11, 18.0], [1.13, 3.62, 18.6], [2.07, 1.1, 19.27], [1.14, 7.88, 19.86], [2.05, 5.38, 20.45], [2.96, 2.86, 21.07], [1.16, 0.35, 21.77], [2.93, 7.17, 22.28], [1.11, 4.61, 22.89], [4.29, 9.24, 2.32], [5.18, 2.5, 2.93], [4.32, 4.96, 3.44], [6.12, 7.45, 4.14], [4.29, 0.68, 4.75], [3.36, 3.18, 5.36], [5.2, 5.66, 5.96], [4.27, 8.16, 6.61], [5.21, 1.38, 7.2], [4.28, 3.88, 7.82], [3.37, 6.37, 8.44], [5.15, 8.86, 9.11], [3.39, 2.06, 9.61], [5.19, 4.59, 10.29], [4.19, 7.01, 10.9], [5.22, 0.34, 11.57], [4.45, 2.89, 12.02], [4.94, 7.66, 13.22], [5.74, 5.15, 13.44], [3.87, 2.68, 14.5], [4.87, 0.08, 15.0], [3.92, 6.81, 15.55], [4.8, 4.39, 16.14], [2.98, 1.85, 16.84], [4.8, 8.61, 17.4], [5.72, 6.1, 18.0], [3.87, 3.62, 18.61], [4.81, 1.09, 19.27], [3.86, 7.88, 19.85], [4.78, 5.38, 20.45], [5.69, 2.86, 21.07], [3.89, 0.35, 21.77], [5.66, 7.17, 22.28], [3.84, 4.61, 22.89], [7.02, 9.23, 2.32], [7.91, 2.5, 2.93], [7.05, 4.96, 3.44], [8.85, 7.45, 4.14], [7.02, 0.68, 4.76], [6.09, 3.18, 5.36], [7.94, 5.66, 5.95], [6.99, 8.16, 6.6], [7.94, 1.38, 7.21], [7.0, 3.88, 7.82], [6.08, 6.36, 8.43], [7.86, 8.83, 9.0], [6.12, 2.06, 9.64], [7.93, 4.6, 10.29], [6.9, 6.97, 10.9], [7.89, 0.36, 11.64], [7.15, 2.91, 12.0], [7.68, 7.72, 13.21], [8.45, 5.14, 13.44], [6.53, 2.52, 14.38], [7.55, 0.08, 14.95], [6.65, 6.8, 15.54], [7.51, 4.36, 16.07], [5.72, 1.85, 16.82], [7.52, 8.59, 17.44], [8.45, 6.1, 18.0], [6.61, 3.61, 18.6], [7.54, 1.09, 19.27], [6.59, 7.88, 19.85], [7.51, 5.37, 20.45], [8.42, 2.86, 21.07], [6.62, 0.35, 21.77], [8.38, 7.17, 22.28], [6.57, 4.61, 22.89], [9.75, 9.23, 2.32], [10.64, 2.5, 2.93], [9.78, 4.96, 3.44], [11.58, 7.45, 4.14], [9.74, 0.68, 4.75], [8.82, 3.18, 5.36], [10.67, 5.66, 5.95], [9.74, 8.16, 6.6], [10.65, 1.38, 7.19], [9.73, 3.88, 7.81], [8.82, 6.35, 8.42], [10.65, 8.85, 9.06], [8.84, 2.07, 9.64], [10.67, 4.6, 10.28], [9.66, 6.99, 10.87], [10.59, 0.34, 11.58], [9.91, 2.9, 11.99], [10.38, 7.68, 13.2], [11.19, 5.08, 13.46], [9.26, 2.49, 14.35], [10.28, 0.07, 14.97], [9.38, 6.8, 15.54], [10.23, 4.35, 16.07], [8.44, 1.84, 16.79], [10.28, 8.6, 17.42], [11.17, 6.11, 18.0], [9.32, 3.62, 18.59], [10.25, 1.1, 19.27], [9.32, 7.88, 19.86], [10.24, 5.37, 20.45], [11.15, 2.86, 21.06], [9.35, 0.35, 21.77], [11.11, 7.17, 22.28], [9.3, 4.61, 22.89], [3.16, 0.89, 13.2]], "top_of_the_easiest_route_A": [[1.45, 1.66, 0.62], [0.68, 4.21, 0.9], [2.59, 6.84, 1.72], [2.14, 2.2, 23.5], [1.14, 8.85, 24.31], [1.9, 6.3, 24.59], [4.18, 1.66, 0.62], [3.41, 4.21, 0.9], [5.32, 6.84, 1.72], [4.87, 2.2, 23.5], [3.86, 8.85, 24.31], [4.63, 6.3, 24.59], [6.9, 1.66, 0.62], [6.14, 4.21, 0.9], [8.05, 6.84, 1.72], [7.6, 2.2, 23.5], [6.59, 8.85, 24.31], [7.36, 6.3, 24.59], [9.63, 1.66, 0.62], [8.87, 4.21, 0.9], [10.78, 6.84, 1.72], [10.32, 2.2, 23.5], [9.32, 8.85, 24.31], [10.09, 6.3, 24.59], [1.57, 9.24, 2.32], [2.46, 2.51, 2.93], [1.6, 4.97, 3.44], [3.41, 7.46, 4.14], [1.58, 0.7, 4.75], [0.66, 3.2, 5.35], [2.51, 5.68, 5.95], [1.59, 8.18, 6.59], [2.51, 1.4, 7.18], [1.58, 3.9, 7.8], [0.68, 6.39, 8.42], [2.48, 8.9, 9.12], [0.7, 2.1, 9.62], [2.51, 4.64, 10.27], [1.48, 7.04, 10.89], [2.6, 0.23, 11.18], [1.7, 2.98, 11.97], [2.17, 7.64, 13.22], [2.93, 5.08, 13.48], [0.95, 2.63, 14.43], [2.06, -0.04, 15.27], [1.15, 6.79, 15.55], [2.0, 4.35, 16.09], [0.2, 1.83, 16.82], [2.05, 8.59, 17.4], [2.96, 6.09, 18.0], [1.11, 3.6, 18.6], [2.05, 1.08, 19.29], [1.12, 7.86, 19.87], [2.03, 5.36, 20.45], [2.95, 2.86, 21.07], [1.15, 0.34, 21.77], [2.92, 7.16, 22.28], [1.11, 4.61, 22.89], [4.3, 9.24, 2.31], [5.19, 2.51, 2.93], [4.33, 4.97, 3.44], [6.13, 7.47, 4.14], [4.31, 0.69, 4.75], [3.39, 3.2, 5.35], [5.23, 5.68, 5.96], [4.3, 8.19, 6.62], [5.25, 1.4, 7.19], [4.31, 3.91, 7.81], [3.4, 6.4, 8.44], [5.2, 8.9, 9.13], [3.44, 2.11, 9.59], [5.23, 4.62, 10.28], [4.21, 7.04, 10.9], [5.25, 0.39, 11.63], [4.41, 2.9, 11.99], [4.91, 7.62, 13.23], [5.65, 5.07, 13.49], [3.75, 2.46, 14.38], [4.8, 0.06, 14.99], [3.89, 6.78, 15.55], [4.73, 4.32, 16.08], [2.95, 1.83, 16.84], [4.76, 8.59, 17.39], [5.68, 6.07, 18.0], [3.84, 3.6, 18.6], [4.78, 1.08, 19.27], [3.84, 7.86, 19.85], [4.76, 5.36, 20.45], [5.68, 2.85, 21.07], [3.88, 0.34, 21.77], [5.64, 7.16, 22.28], [3.84, 4.61, 22.89], [7.02, 9.24, 2.32], [7.92, 2.51, 2.93], [7.06, 4.97, 3.44], [8.86, 7.46, 4.14], [7.04, 0.69, 4.75], [6.12, 3.2, 5.36], [7.96, 5.67, 5.95], [7.02, 8.18, 6.6], [7.97, 1.4, 7.21], [7.04, 3.9, 7.82], [6.12, 6.39, 8.43], [7.91, 8.86, 9.0], [6.16, 2.09, 9.64], [7.96, 4.62, 10.26], [6.94, 7.02, 10.9], [7.94, 0.4, 11.67], [7.16, 2.95, 11.99], [7.61, 7.63, 13.22], [8.4, 5.12, 13.47], [6.48, 2.47, 14.34], [7.52, 0.06, 14.95], [6.6, 6.76, 15.57], [7.46, 4.32, 16.08], [5.68, 1.82, 16.8], [7.47, 8.56, 17.48], [8.41, 6.08, 18.02], [6.57, 3.59, 18.59], [7.51, 1.08, 19.26], [6.56, 7.86, 19.86], [7.48, 5.36, 20.46], [8.4, 2.86, 21.07], [6.61, 0.34, 21.77], [8.37, 7.16, 22.28], [6.56, 4.61, 22.89], [9.75, 9.24, 2.31], [10.65, 2.51, 2.93], [9.79, 4.97, 3.44], [11.59, 7.46, 4.14], [9.76, 0.69, 4.75], [8.84, 3.2, 5.36], [10.69, 5.68, 5.95], [9.77, 8.18, 6.59], [10.68, 1.4, 7.2], [9.76, 3.9, 7.81], [8.86, 6.38, 8.41], [10.73, 8.86, 9.02], [8.89, 2.09, 9.65], [10.7, 4.62, 10.26], [9.69, 6.99, 10.86], [10.66, 0.38, 11.64], [9.9, 2.95, 11.99], [10.33, 7.73, 13.22], [11.1, 5.15, 13.48], [9.2, 2.49, 14.34], [10.26, 0.08, 14.95], [9.34, 6.76, 15.57], [10.16, 4.35, 16.11], [8.4, 1.82, 16.78], [10.27, 8.57, 17.46], [11.15, 6.08, 18.0], [9.29, 3.6, 18.6], [10.23, 1.08, 19.27], [9.3, 7.86, 19.87], [10.22, 5.36, 20.46], [11.13, 2.86, 21.07], [9.33, 0.35, 21.77], [11.1, 7.16, 22.28], [9.29, 4.61, 22.89], [1.94, 0.82, 13.21]]}, "run_times": ["search for forms and paths on the learned potential PET-MAD, 31 runs (127 to 161 atoms): 2 to 3,895 s each on 8 vCPUs (AMD EPYC, AMD EPYC 9755, Intel Xeon).", "search for forms and paths on the learned potential PET-MAD, 3 runs (129 to 161 atoms): 2 to 4,913 s each on 16 vCPUs (AMD EPYC 9755, Intel Xeon 6975P-C).", "force constants on the learned potential PET-MAD, from which DFT's optimiser starts, 30 runs (159 to 161 atoms): 45 to 202 s each on 8 vCPUs (AMD EPYC 9755).", "r²SCAN relaxations of forms, paths and saddles in the DFT code, 36 runs (159 to 161 atoms): 16 to 279 s each on one H100.", "r²SCAN single point, with a search for lower electronic states, in the DFT code, 26 runs (127 to 161 atoms): 25 to 56 s each on one H100.", "PBEsol stresses of the perfect crystal, for its lattice, in the DFT code (1 atoms): 5 s on 16 vCPUs (AMD EPYC).", "PBEsol single point, with a search for lower electronic states, in the DFT code, 15 runs (127 to 161 atoms): 23 to 27 s each on one H100.", "RPBE stresses of the perfect crystal, for its lattice, in the DFT code (1 atoms): 4 s on 16 vCPUs (AMD EPYC).", "RPBE single point, with a search for lower electronic states, in the DFT code, 15 runs (127 to 161 atoms): 18 to 27 s each on one H100.", "r²SCAN relaxations of forms, paths and saddles in the DFT code, 12 runs (127 to 129 atoms): 460 to 16,765 s each on 16 vCPUs (AMD EPYC, AMD EPYC 9755, Intel Xeon, Intel Xeon 6975P-C, Intel Xeon Platinum 8488C).", "r²SCAN relaxations of forms, paths and saddles in the DFT code, in which at least one calculation stopped for want of memory: 6,796 s on 16 vCPUs (Intel Xeon 6975P-C).", "r²SCAN relaxations of forms, paths and saddles in the DFT code (129 atoms): 4,226 s on 32 vCPUs (AMD EPYC 9755).", "r²SCAN single point, with a search for lower electronic states, in the DFT code (128 atoms): 445 s on 16 vCPUs (Intel Xeon).", "PBEsol single point, with a search for lower electronic states, in the DFT code (128 atoms): 26 s on one H200.", "RPBE single point, with a search for lower electronic states, in the DFT code (128 atoms): 15 s on one H200."]}